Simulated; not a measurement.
{"subject": "A step of wet etching: the Si–C bond of Si(OH)₃–CH₂SiH₃, attacked in water by HF, with no further water molecules", "context": "The cluster is a free molecule that stands for one site of SiC or SiCO, with no lattice to hold it. The etchant is met in dilute HF. Clusters and etchants are crossed systematically, so this needn't be a workable etch, and one step's rate isn't a film's etch rate.", "cluster_smiles": "O[Si:1](O)(O)[CH2:2][SiH3]", "etchant_smiles": "[FH:3]", "numbered_atoms": "1 is the centre, 2 leaves it, and 3 or an atom like it attacks. Protons on N, O, S and halogens are free to move, so the names are of the starting forms.", "total_charge": 0, "method": {"search": "A learned potential (OrbMol-v2), with a correction for the solvent that we fitted to DFT, searched at random for the complexes, intermediates and saddles, with protons passing directly or by way of the other molecules. It kept only paths on which the named etchant breaks the named bond, though a water may bind the centre too, and which leave the cluster's other bonds whole. So an attack by another of the molecules, on another bond or on a capping group may be faster. Most of that search ran on a quicker network that we taught to copy the potential, which then refined the lowest. All structures are closed shells, so no path by way of radicals, or of the solid's own electrons and holes, was searched.", "structures_and_vibrations": "B3LYP-D4 in PySCF, in a C-PCM continuum of water with SMD's radii (but at least 2 Å for metals), then converged the lowest candidates, followed each saddle downhill to both its ends by relaxations in short steps, and gave the vibrations, by differences of its forces. Its basis is def2-SVP on H to F, and def2-TZVP on heavier atoms without the main groups' f functions, with diffuse functions on N, chalcogens and halogens. Every structure, vibration and energy here is from DFT or beyond. ", "energies": "Final energies are single points by PySCF, in the def2-TZVPD basis with density fitting, in SMD's continuum of water at 25 °C, with SMD18's radii for Br and I and at least 2 Å for each metal. Elements past Kr have def2's scalar-relativistic core potentials, and there is no other relativity, no spin–orbit coupling and no counterpoise correction. The second continuum is C-PCM, with 1.2 times the van der Waals radii (1.32 Å for H, and at least 2.4 Å for metals) and no surface tensions. The values in a vacuum are on the same structures. There most ions with two or more negative charges don't bind their last electrons, which only the basis holds in. CCSD(T) is a composite estimate of its basis limit in a vacuum, with ωB97M-V's solvation energy added: Hartree–Fock in quadruple zeta, MP2's correlation extrapolated from triple and quadruple zeta (both by PySCF), and Psi4's DLPNO-CCSD(T) less its local MP2 in triple zeta, with its normal cut-offs, but for a tight one on pairs and looser ones on triples. The bases are jun-cc-pV(n+d)Z for H, B to F and Al to Cl, cc-pwCVnZ for the d block, and aug-cc-pwCVnZ less its highest diffuse shell for the heavier p block, with core potentials from Cu on. The d block's outer cores and the heavier p block's d shells are correlated, and other cores are frozen. On 14 small reactions of ours, the local approximation was 0.014 eV (0.6% of their mean size) from canonical CCSD(T) on average, and at most 0.04 eV (3%), and bound every complex a little too weakly.", "charges_and_bond_orders": "Charges, Wiberg's bond orders (both in intrinsic atomic orbitals) and frontier levels are ωB97M-V's in SMD. Atoms are numbered by their lines in that point's own structure, and angles are in degrees.", "free_energies": "A free energy adds to each method's energy the zero-point and thermal terms of a rigid rotor and harmonic oscillator, with Grimme's free-rotor entropy for soft modes, at 1 mol/L. Each state is the lowest arrangement that was found for it, with no symmetry number or entropy of conformers, so values are for one bond. Changes of conformer and of hydrogen bonds, the moves of protons away from an intermediate's centre or within the reactants' and products' complexes, and a metal's uptake of water are all taken to be fast.", "barriers_and_rates": "The barrier is the largest rise in free energy along the path, from the separate reactants, their complex, or any intermediate that is reached before that rise's top. B3LYP-D4, with estimated thermal terms, judges which minima off the path are so reached. But where such a minimum seemed deep enough to raise the barrier, and its way in lay within about 30 kJ/mol of that top, ωB97M-V at 25 °C settles it for all methods. Every method's barrier is along the path that is lowest by ωB97M-V, which needn't be its own lowest. Rates are Eyring's, with no tunnelling or recrossing. The continuum is that of pure water at 25 °C at every temperature, which is a rough stand-in for a hot or concentrated bath, and its own entropy is counted in the energy. Bringing molecules together costs a gas's entropy here, so a barrier from the separate reactants probably grows too fast with temperature, by roughly 15 kJ/mol in 100 K, and these rates give no reliable activation energy."}, "known_errors": "These calculations missed their check against measurements, in every method. On 31 measured rates of molecules in water, ωB97M-V's barriers are 13 kJ/mol (17%) off on average, which is over a hundredfold in rate. It orders 49 of 53 clearly different pairs of molecules' rates rightly, but its differences are about as far off as the measured ones are large. Against 19 etch rates of Si, Ge and their compounds, each taken as one site's barrier, it's 27 kJ/mol (30%) off, and orders only 16 of 21 clear pairs rightly, so it doesn't predict selectivities. Its 22 activation energies are 30 kJ/mol (51%) too low on average. No molecule tested an oxidation, fluoride's attack on Si, or any bond of Si or Ge but Si–O, and nothing tested HfO₂, ZrO₂, a low-k film or any III–V compound but AlN. In our own tests, three new searches in place of the one, with an earlier and less thorough way of following them up, moved 102 barriers by 4 kJ/mol (6%) on average, 13 of them by over 10, and by at most 26. Converging and vibrating the structures again in a triple-zeta basis on every atom moved 21 smaller cases' barriers by 1.2 kJ/mol (1.4%) on average, and by at most 4. The forces leave out the grid's response. Adding it, on a finer grid, moved 34 structures' free energies by 0.3 kJ/mol on average (0.4% of a typical barrier), and by at most 3.", "separate_reactants": {"about": "The zero of every level is the cluster alone at 1 mol/L, and the etchant together with its waters at 1 mol/L, each in the continuum.", "cluster": {"centre": "Si2", "centre's_charge": 1.86, "centre's_neighbours": [{"atoms": "Si2–C5", "group": "CH₂(Si), which leaves", "length_ang": 1.842, "bond_order": 0.78, "charge": -1.14}, {"atoms": "Si2–O1", "group": "OH", "length_ang": 1.65, "bond_order": 0.75, "charge": -0.92, "hydrogen_bonds_accepted": 0, "angle_from_the_leaving_atom": 107}, {"atoms": "Si2–O3", "group": "OH", "length_ang": 1.645, "bond_order": 0.75, "charge": -0.92, "hydrogen_bonds_accepted": 0, "angle_from_the_leaving_atom": 108}, {"atoms": "Si2–O4", "group": "OH", "length_ang": 1.652, "bond_order": 0.75, "charge": -0.91, "hydrogen_bonds_accepted": 0, "angle_from_the_leaving_atom": 115}], "highest_filled_eV": -10.857, "lowest_empty_eV": 0.716}, "etchant_with_its_waters": {"molecules": "HF", "highest_filled_eV": -14.328}}, "mechanism": "associative: the centre takes a new group, and the bond breaks afterwards", "lowest_path_found": [{"point": "the reactants' complex", "molecules": "Si₂CH₈O₃ + HF", "free_energy_at_25_C_kJ_per_mol": {"ωB97M-V": 5.3, "PBE0-D3(BJ)": 1.2, "r²SCAN-D4": 0.4, "LC-ωPBE-D3(BJ)": 4.3, "CCSD(T)": 6.8, "ωB97M-V in C-PCM": 3.9}, "energy_without_thermal_terms_by_ωB97M-V_kJ_per_mol": -30.0, "centre": "Si2", "centre's_charge": 1.86, "centre's_neighbours": [{"atoms": "Si2–C5", "group": "CH₂(Si), which leaves", "length_ang": 1.839, "bond_order": 0.79, "charge": -1.15}, {"atoms": "Si2–O1", "group": "OH", "length_ang": 1.641, "bond_order": 0.76, "charge": -0.91, "hydrogen_bonds_accepted": 0, "angle_from_the_leaving_atom": 115}, {"atoms": "Si2–O3", "group": "OH", "length_ang": 1.642, "bond_order": 0.77, "charge": -0.91, "hydrogen_bonds_accepted": 0, "angle_from_the_leaving_atom": 107}, {"atoms": "Si2–O4", "group": "OH", "length_ang": 1.665, "bond_order": 0.69, "charge": -0.85, "hydrogen_bonds_accepted": 1, "angle_from_the_leaving_atom": 113}]}, {"point": "saddle 1", "what": "Between the two ends of its descents, Si2–F7 forms and H16 moves from F7 to O1.", "unstable_mode_per_cm": "316i", "that_mode_mostly_changes": ["F7–H16", "Si2–F7"], "free_energy_at_25_C_kJ_per_mol": {"ωB97M-V": 97.3, "PBE0-D3(BJ)": 100.1, "r²SCAN-D4": 92.6, "LC-ωPBE-D3(BJ)": 99.3, "CCSD(T)": 109.1, "ωB97M-V in C-PCM": 102.4}, "energy_without_thermal_terms_by_ωB97M-V_kJ_per_mol": 52.3, "centre": "Si2", "centre's_charge": 1.84, "centre's_neighbours": [{"atoms": "Si2–C5", "group": "CH₂(Si), which leaves", "length_ang": 1.837, "bond_order": 0.81, "charge": -1.12}, {"atoms": "Si2–O1", "group": "OH₂", "length_ang": 1.79, "bond_order": 0.48, "charge": -0.69, "hydrogen_bonds_accepted": 0, "angle_from_the_leaving_atom": 112}, {"atoms": "Si2–O3", "group": "OH", "length_ang": 1.641, "bond_order": 0.79, "charge": -0.89, "hydrogen_bonds_accepted": 0, "angle_from_the_leaving_atom": 124}, {"atoms": "Si2–O4", "group": "OH", "length_ang": 1.657, "bond_order": 0.73, "charge": -0.93, "hydrogen_bonds_accepted": 0, "angle_from_the_leaving_atom": 103}, {"atoms": "Si2–F7", "group": "F", "length_ang": 2.231, "bond_order": 0.2, "charge": -0.73, "hydrogen_bonds_accepted": 0, "angle_from_the_leaving_atom": 86}], "other_changing_bonds": [{"atoms": "O1–H16", "length_ang": 1.024, "bond_order": 0.64}, {"atoms": "F7–H16", "length_ang": 1.509, "bond_order": 0.16}]}, {"point": "intermediate 1", "what": "an adduct", "molecules": "Si₂CH₉O₃F", "free_energy_at_25_C_kJ_per_mol": {"ωB97M-V": 50.6, "PBE0-D3(BJ)": 55.6, "r²SCAN-D4": 47.5, "LC-ωPBE-D3(BJ)": 54.5, "CCSD(T)": 56.8, "ωB97M-V in C-PCM": 58.2}, "energy_without_thermal_terms_by_ωB97M-V_kJ_per_mol": 1.7, "centre": "Si2", "centre's_charge": 1.85, "centre's_neighbours": [{"atoms": "Si2–C5", "group": "CH₂(Si), which leaves", "length_ang": 1.864, "bond_order": 0.76, "charge": -1.13}, {"atoms": "Si2–O1", "group": "OH", "length_ang": 1.713, "bond_order": 0.63, "charge": -0.95, "hydrogen_bonds_accepted": 0, "angle_from_the_leaving_atom": 96}, {"atoms": "Si2–O3", "group": "OH₂", "length_ang": 1.881, "bond_order": 0.41, "charge": -0.66, "hydrogen_bonds_accepted": 0, "angle_from_the_leaving_atom": 117}, {"atoms": "Si2–O4", "group": "OH", "length_ang": 1.673, "bond_order": 0.75, "charge": -0.91, "hydrogen_bonds_accepted": 0, "angle_from_the_leaving_atom": 125}, {"atoms": "Si2–F7", "group": "F", "length_ang": 1.725, "bond_order": 0.48, "charge": -0.66, "hydrogen_bonds_accepted": 0, "angle_from_the_leaving_atom": 93}]}, {"point": "saddle 2", "what": "Between the two ends of its descents, Si2–C5 breaks and H16 moves from O4 to C5.", "unstable_mode_per_cm": "1473i", "that_mode_mostly_changes": ["C5–H16", "O4–H16"], "free_energy_at_25_C_kJ_per_mol": {"ωB97M-V": 156.1, "PBE0-D3(BJ)": 151.3, "r²SCAN-D4": 138.9, "LC-ωPBE-D3(BJ)": 157.7, "CCSD(T)": 166.0, "ωB97M-V in C-PCM": 159.4}, "energy_without_thermal_terms_by_ωB97M-V_kJ_per_mol": 117.8, "centre": "Si2", "centre's_charge": 1.92, "centre's_neighbours": [{"atoms": "Si2–C5", "group": "CH₂(Si), which leaves", "length_ang": 2.173, "bond_order": 0.39, "charge": -1.14}, {"atoms": "Si2–O1", "group": "OH", "length_ang": 1.648, "bond_order": 0.75, "charge": -0.9, "hydrogen_bonds_accepted": 0, "angle_from_the_leaving_atom": 92}, {"atoms": "Si2–O3", "group": "OH", "length_ang": 1.652, "bond_order": 0.73, "charge": -0.9, "hydrogen_bonds_accepted": 0, "angle_from_the_leaving_atom": 90}, {"atoms": "Si2–O4", "group": "OH₂", "length_ang": 1.751, "bond_order": 0.53, "charge": -0.78, "hydrogen_bonds_accepted": 0, "angle_from_the_leaving_atom": 78}, {"atoms": "Si2–F7", "group": "F", "length_ang": 1.671, "bond_order": 0.54, "charge": -0.63, "hydrogen_bonds_accepted": 0, "angle_from_the_leaving_atom": 170}], "other_changing_bonds": [{"atoms": "O4–H16", "length_ang": 1.205, "bond_order": 0.4}, {"atoms": "C5–H16", "length_ang": 1.412, "bond_order": 0.33}]}, {"point": "the products' complex", "molecules": "SiH₃O₃F + SiCH₆", "free_energy_at_25_C_kJ_per_mol": {"ωB97M-V": -101.3, "PBE0-D3(BJ)": -96.1, "r²SCAN-D4": -108.7, "LC-ωPBE-D3(BJ)": -95.3, "CCSD(T)": -101.7, "ωB97M-V in C-PCM": -98.5}, "energy_without_thermal_terms_by_ωB97M-V_kJ_per_mol": -137.2, "centre": "Si2", "centre's_charge": 2.02, "centre's_neighbours": [{"atoms": "Si2–C5", "group": "CH₃(Si), which leaves", "length_ang": 4.198, "bond_order": 0, "charge": -0.88}, {"atoms": "Si2–O1", "group": "OH", "length_ang": 1.623, "bond_order": 0.77, "charge": -0.91, "hydrogen_bonds_accepted": 0}, {"atoms": "Si2–O3", "group": "OH", "length_ang": 1.622, "bond_order": 0.77, "charge": -0.91, "hydrogen_bonds_accepted": 0}, {"atoms": "Si2–O4", "group": "OH", "length_ang": 1.624, "bond_order": 0.77, "charge": -0.91, "hydrogen_bonds_accepted": 0}, {"atoms": "Si2–F7", "group": "F", "length_ang": 1.603, "bond_order": 0.62, "charge": -0.59, "hydrogen_bonds_accepted": 0}]}], "barrier": {"at_25_C_kJ_per_mol": {"ωB97M-V": 156.1, "PBE0-D3(BJ)": 151.3, "r²SCAN-D4": 138.9, "LC-ωPBE-D3(BJ)": 157.7, "CCSD(T)": 166.0, "ωB97M-V in C-PCM": 159.4}, "range_over_the_methods_kJ_per_mol": 27.1, "that_range_as_percent_of_ωB97M-V's_barrier": 17, "by_ωB97M-V_it_runs": "from the separate reactants to saddle 2", "its_parts_by_ωB97M-V_kJ_per_mol": {"energy_in_a_vacuum": 113.6, "the_continuum": 4.3, "zero_point_energy": 3.4, "thermal_enthalpy": -5.4, "minus_T_times_entropy": 40.3}, "the_same_rise_by_the_structures'_B3LYP-D4_kJ_per_mol": 179.2}, "rates": [{"celsius": 25, "barrier_by_ωB97M-V_kJ_per_mol": 156.1, "log10_of_the_rate_per_second_with_1_mol_per_L_of_etchant": {"ωB97M-V": -14.5, "PBE0-D3(BJ)": -13.7, "r²SCAN-D4": -11.5, "LC-ωPBE-D3(BJ)": -14.8, "CCSD(T)": -16.3, "ωB97M-V in C-PCM": -15.1}, "log10_of_the_dilute_rate_constant_from_the_separate_reactants_by_ωB97M-V_L_per_mol_s": -14.5}, {"celsius": 80, "barrier_by_ωB97M-V_kJ_per_mol": 163.4, "log10_of_the_rate_per_second_with_1_mol_per_L_of_etchant": {"ωB97M-V": -11.3, "PBE0-D3(BJ)": -10.6, "r²SCAN-D4": -8.8, "LC-ωPBE-D3(BJ)": -11.5, "CCSD(T)": -12.8, "ωB97M-V in C-PCM": -11.8}}], "another_path": {"mechanism": "direct: no adduct of the new group was found to lie on the path", "points": ["the reactants' complex", {"point": "saddle 3", "what": "Between the two ends of its descents, Si2–F7 forms, Si2–C5 breaks and H16 moves from F7 to C5.", "unstable_mode_per_cm": "179i", "that_mode_mostly_changes": ["Si2–F7"], "free_energy_at_25_C_kJ_per_mol": {"ωB97M-V": 160.0, "PBE0-D3(BJ)": 157.2, "r²SCAN-D4": 144.1, "LC-ωPBE-D3(BJ)": 161.0, "CCSD(T)": 172.7, "ωB97M-V in C-PCM": 164.1}, "energy_without_thermal_terms_by_ωB97M-V_kJ_per_mol": 118.7, "centre": "Si2", "centre's_charge": 1.94, "centre's_neighbours": [{"atoms": "Si2–C5", "group": "CH₃(Si), which leaves", "length_ang": 2.035, "bond_order": 0.39, "charge": -1.05}, {"atoms": "Si2–O1", "group": "OH", "length_ang": 1.64, "bond_order": 0.74, "charge": -0.91, "hydrogen_bonds_accepted": 0, "angle_from_the_leaving_atom": 100}, {"atoms": "Si2–O3", "group": "OH", "length_ang": 1.627, "bond_order": 0.8, "charge": -0.89, "hydrogen_bonds_accepted": 0, "angle_from_the_leaving_atom": 112}, {"atoms": "Si2–O4", "group": "OH", "length_ang": 1.63, "bond_order": 0.79, "charge": -0.9, "hydrogen_bonds_accepted": 0, "angle_from_the_leaving_atom": 111}, {"atoms": "Si2–F7", "group": "F", "length_ang": 2.289, "bond_order": 0.17, "charge": -0.74, "hydrogen_bonds_accepted": 1, "angle_from_the_leaving_atom": 75}], "other_changing_bonds": [{"atoms": "C5–H16", "length_ang": 1.164, "bond_order": 0.66}]}, "the products' complex"], "barrier_at_25_C_kJ_per_mol": {"ωB97M-V": 160.0, "PBE0-D3(BJ)": 157.2, "r²SCAN-D4": 144.1, "LC-ωPBE-D3(BJ)": 161.0, "CCSD(T)": 172.7, "ωB97M-V in C-PCM": 164.1}}, "a_third_path": {"mechanism": "dissociative: the bond breaks before the new group binds", "points": ["the reactants' complex", {"point": "saddle 4", "what": "Between the two ends of its descents, Si2–C5 breaks, H9 moves from O3 to F7 and H16 moves from F7 to C5.", "unstable_mode_per_cm": "75i", "that_mode_mostly_changes": ["F7–H16", "F7–H9"], "free_energy_at_25_C_kJ_per_mol": {"ωB97M-V": 162.7, "PBE0-D3(BJ)": 155.0, "r²SCAN-D4": 142.8, "LC-ωPBE-D3(BJ)": 160.8, "CCSD(T)": 174.3, "ωB97M-V in C-PCM": 167.5}, "energy_without_thermal_terms_by_ωB97M-V_kJ_per_mol": 125.5, "centre": "Si2", "centre's_charge": 1.95, "centre's_neighbours": [{"atoms": "Si2–C5", "group": "CH₃(Si), which leaves", "length_ang": 1.995, "bond_order": 0.44, "charge": -1.07}, {"atoms": "Si2–O1", "group": "OH", "length_ang": 1.622, "bond_order": 0.78, "charge": -0.9, "hydrogen_bonds_accepted": 0, "angle_from_the_leaving_atom": 107}, {"atoms": "Si2–O3", "group": "OH", "length_ang": 1.608, "bond_order": 0.85, "charge": -0.95, "hydrogen_bonds_accepted": 0, "angle_from_the_leaving_atom": 106}, {"atoms": "Si2–O4", "group": "OH", "length_ang": 1.618, "bond_order": 0.81, "charge": -0.89, "hydrogen_bonds_accepted": 0, "angle_from_the_leaving_atom": 108}], "other_changing_bonds": [{"atoms": "O3–H9", "length_ang": 1.036, "bond_order": 0.63}, {"atoms": "C5–H16", "length_ang": 1.155, "bond_order": 0.7}, {"atoms": "F7–H9", "length_ang": 1.451, "bond_order": 0.19}, {"atoms": "F7–H16", "length_ang": 1.628, "bond_order": 0.1}]}, {"point": "intermediate 2", "what": "an intermediate with the bond broken and nothing in its place", "molecules": "SiH₂O₃ + SiCH₆ + HF", "free_energy_at_25_C_kJ_per_mol": {"ωB97M-V": 115.5, "PBE0-D3(BJ)": 108.4, "r²SCAN-D4": 96.7, "LC-ωPBE-D3(BJ)": 119.5, "CCSD(T)": 121.4, "ωB97M-V in C-PCM": 116.1}, "energy_without_thermal_terms_by_ωB97M-V_kJ_per_mol": 83.9, "centre": "Si2", "centre's_charge": 1.88, "centre's_neighbours": [{"atoms": "Si2–C5", "group": "CH₃(Si), which leaves", "length_ang": 3.609, "bond_order": 0, "charge": -0.9}, {"atoms": "Si2–O1", "group": "OH", "length_ang": 1.613, "bond_order": 0.81, "charge": -0.89, "hydrogen_bonds_accepted": 0, "angle_from_the_leaving_atom": 143}, {"atoms": "Si2–O3", "group": "OH", "length_ang": 1.614, "bond_order": 0.8, "charge": -0.89, "hydrogen_bonds_accepted": 0, "angle_from_the_leaving_atom": 79}, {"atoms": "Si2–O4", "group": "O", "length_ang": 1.545, "bond_order": 1.12, "charge": -1.03, "hydrogen_bonds_accepted": 1, "angle_from_the_leaving_atom": 79}]}, {"point": "saddle 5", "what": "Between the two ends of its descents, Si2–F7 forms and H10 moves from F7 to O4.", "unstable_mode_per_cm": "326i", "that_mode_mostly_changes": ["F7–H10"], "free_energy_at_25_C_kJ_per_mol": {"ωB97M-V": 151.7, "PBE0-D3(BJ)": 148.3, "r²SCAN-D4": 132.6, "LC-ωPBE-D3(BJ)": 156.1, "CCSD(T)": 165.3, "ωB97M-V in C-PCM": 153.4}, "energy_without_thermal_terms_by_ωB97M-V_kJ_per_mol": 121.0, "centre": "Si2", "centre's_charge": 1.91, "centre's_neighbours": [{"atoms": "Si2–C5", "group": "CH₃(Si), which leaves", "length_ang": 3.658, "bond_order": 0, "charge": -0.9}, {"atoms": "Si2–O1", "group": "OH", "length_ang": 1.604, "bond_order": 0.83, "charge": -0.88, "hydrogen_bonds_accepted": 0, "angle_from_the_leaving_atom": 75}, {"atoms": "Si2–O3", "group": "OH", "length_ang": 1.604, "bond_order": 0.83, "charge": -0.88, "hydrogen_bonds_accepted": 0, "angle_from_the_leaving_atom": 140}, {"atoms": "Si2–O4", "group": "OH", "length_ang": 1.594, "bond_order": 0.89, "charge": -0.95, "hydrogen_bonds_accepted": 0, "angle_from_the_leaving_atom": 77}, {"atoms": "Si2–F7", "group": "F", "length_ang": 2.537, "bond_order": 0.12, "charge": -0.74, "hydrogen_bonds_accepted": 1, "angle_from_the_leaving_atom": 125}], "other_changing_bonds": [{"atoms": "O4–H10", "length_ang": 1.078, "bond_order": 0.57}, {"atoms": "F7–H10", "length_ang": 1.358, "bond_order": 0.24}]}, "the products' complex"], "barrier_at_25_C_kJ_per_mol": {"ωB97M-V": 162.7, "PBE0-D3(BJ)": 155.0, "r²SCAN-D4": 142.8, "LC-ωPBE-D3(BJ)": 160.8, "CCSD(T)": 174.3, "ωB97M-V in C-PCM": 167.5}}, "net_reaction": {"about": "That bond's reaction with the neutral reagent, between separate molecules in the continuum with no explicit water, each at 1 mol/L but for water, which is pure. Against eight measured equilibria, ωB97M-V's net reactions are 28 kJ/mol (109%) too favourable for the four in which HF replaces a borate's OH, and 6 (47%) off on average for the rest. Against the NBS tables (Wagman et al., J. Phys. Chem. Ref. Data 11, Suppl. 2, 1982), ωB97M-V in SMD hydrates a lone HF 14 kJ/mol (43%) too weakly, and a water 4 kJ/mol (16%) too strongly, which by itself makes the side with HF too high.", "smiles": "F + O[Si](O)(O)C[SiH3] >> C[SiH3] + O[Si](O)(O)F", "free_energy_at_25_C_kJ_per_mol": {"ωB97M-V": -129.9, "PBE0-D3(BJ)": -123.0, "r²SCAN-D4": -136.6, "LC-ωPBE-D3(BJ)": -122.5, "CCSD(T)": -131.2, "ωB97M-V in C-PCM": -133.5}, "energy_without_thermal_terms_by_ωB97M-V_kJ_per_mol": -122.9}, "other_saddles_or_held_points": {"about": "These are the structures' own B3LYP-D4 energies, with no thermal terms, above the reactants' complex. None is on the paths above.", "list": [{"between": ["intermediate 2", "an intermediate with the bond whole"], "is_a_saddle": true, "energy_kJ_per_mol": 139.3, "changing_bonds_ang": ["Si–C 2.51"]}, {"between": ["the reactants' complex", "an intermediate with the bond whole"], "is_a_saddle": true, "energy_kJ_per_mol": 160.9, "changing_bonds_ang": ["O–H 1.03", "C–H 1.16", "F–H 1.45", "F–H 1.63"]}]}, "starts_in_the_search": 13773, "series": ["Si–CH₂SiH₃, with OH or F on the centre, in which what changes is the number of F groups on the centre", "Si(OH)₃ bound to a bridging C, in which what changes is the group that leaves", "Si(OH)–CH₂SiH₃, with OH or CH₂SiH₃ on the centre, in which what changes is the number of CH₂SiH₃ groups on the centre", "Si(OH)₃ bound to SiH₃ through a bridge, in which what changes is the bridge", "Si(OH)₃–CH₂SiH₃ with each etchant"], "structures_ang": {"the separate cluster": ["O -1.089 -1.054 -1.231", "Si 0.405 -0.538 -0.759", "O 1.176 -1.625 0.206", "O 1.382 -0.367 -2.080", "C 0.154 1.007 0.211", "Si -0.851 0.900 1.792", "H -1.162 -1.797 -1.848", "H 1.518 -2.446 -0.178", "H 1.048 0.132 -2.840", "H -0.332 1.747 -0.449", "H 1.149 1.413 0.467", "H -0.219 -0.029 2.763", "H -0.950 2.239 2.430", "H -2.228 0.418 1.516"], "the reactants' complex": ["O -0.534 1.767 0.117", "Si -0.509 0.188 -0.330", "O -0.193 -0.012 -1.928", "O -2.088 -0.212 0.015", "C 0.703 -0.849 0.587", "Si 2.526 -0.524 0.273", "F -3.945 1.256 0.836", "H 0.269 2.301 0.030", "H -0.738 0.447 -2.586", "H -2.387 -1.126 -0.113", "H 0.504 -1.910 0.350", "H 0.510 -0.720 1.666", "H 2.899 -0.908 -1.111", "H 3.360 -1.308 1.220", "H 2.839 0.917 0.458", "H -3.216 0.694 0.516"], "saddle 1": ["O -0.288 -1.666 -0.396", "Si -0.410 -0.330 0.789", "O -1.722 -0.461 1.767", "O 0.817 -0.813 1.793", "C 0.208 1.260 0.110", "Si 1.376 1.146 -1.355", "F -1.994 -0.220 -0.778", "H -0.178 -2.602 -0.142", "H -2.560 -0.322 1.296", "H 0.667 -1.567 2.384", "H -0.640 1.897 -0.183", "H 0.753 1.770 0.924", "H 2.543 0.286 -1.032", "H 1.878 2.499 -1.708", "H 0.689 0.578 -2.542", "H -1.139 -1.454 -0.925"], "intermediate 1": ["O 0.677 -1.813 -0.160", "Si 0.371 -0.427 0.799", "O 1.842 0.323 -0.103", "O 0.653 -1.230 2.240", "C -1.318 -0.085 0.087", "Si -1.327 0.915 -1.494", "F 0.461 1.102 1.593", "H 1.432 -2.356 0.111", "H 2.084 1.263 -0.034", "H 0.662 -0.656 3.020", "H -1.922 0.470 0.824", "H -1.827 -1.038 -0.128", "H -0.580 0.221 -2.576", "H -0.697 2.247 -1.291", "H -2.716 1.141 -1.976", "H 2.205 -0.077 -0.913"], "saddle 2": ["O 1.043 0.707 -1.721", "Si -0.363 0.818 -0.867", "O -1.499 -0.382 -0.830", "O -0.521 2.129 0.284", "C 0.554 -0.022 0.915", "Si 0.483 -1.885 0.722", "F -1.114 1.707 -2.066", "H 1.804 0.292 -1.292", "H -2.181 -0.325 -1.518", "H -1.344 2.638 0.413", "H 0.163 0.078 1.954", "H 1.615 0.278 0.970", "H -0.837 -2.434 1.110", "H 0.810 -2.319 -0.660", "H 1.499 -2.502 1.621", "H -0.112 1.222 0.964"], "the products' complex": ["O -0.326 -0.106 1.943", "Si 0.205 -1.592 1.563", "O 1.827 -1.584 1.555", "O -0.512 -2.231 0.254", "C -1.101 0.990 -1.478", "Si 0.606 1.650 -1.096", "F -0.162 -2.637 2.722", "H -1.591 0.622 -0.563", "H 2.302 -0.940 1.007", "H -0.523 -1.756 -0.591", "H -1.733 1.779 -1.916", "H -1.041 0.156 -2.197", "H 1.502 0.569 -0.603", "H 0.558 2.714 -0.060", "H 1.237 2.225 -2.315", "H -1.249 0.141 1.776"], "saddle 3": ["O -0.660 -1.415 -2.078", "Si -0.993 -0.217 -1.008", "O -1.004 1.058 -2.018", "O -2.290 -0.768 -0.189", "C 0.688 -0.290 0.137", "Si 1.825 0.323 1.575", "F -1.242 1.477 0.511", "H -0.699 -2.333 -1.771", "H -1.149 1.900 -1.555", "H -2.580 -0.163 0.515", "H 1.355 -0.173 -0.729", "H 0.509 -1.332 0.439", "H 1.068 0.202 2.838", "H 3.011 -0.559 1.571", "H 2.194 1.726 1.298", "H -0.033 0.563 0.465"], "saddle 4": ["O 0.750 1.920 -1.493", "Si 0.378 1.513 0.033", "O -1.065 1.961 0.584", "O 1.636 2.051 0.895", "C 0.386 -0.480 0.113", "Si -0.157 -2.359 -0.007", "F -2.291 0.061 -0.343", "H 0.106 1.787 -2.206", "H -1.769 1.272 0.264", "H 1.641 1.967 1.862", "H 1.222 -0.566 -0.597", "H 0.658 -0.512 1.181", "H 1.061 -3.137 0.296", "H -0.630 -2.589 -1.384", "H -1.211 -2.572 1.001", "H -0.713 -0.316 -0.200"], "intermediate 2": ["O 2.064 2.143 -0.609", "Si 0.635 1.402 -0.501", "O -0.142 2.154 0.696", "O -0.064 0.745 -1.712", "C -1.035 -1.385 1.069", "Si 0.771 -1.413 0.688", "F -2.309 0.114 -2.319", "H 2.677 1.905 -1.324", "H -1.623 -1.083 0.189", "H -1.372 0.382 -2.046", "H -1.349 -2.399 1.369", "H -1.245 -0.695 1.902", "H 1.230 0.050 0.412", "H 1.653 -1.727 1.832", "H 1.171 -2.116 -0.546", "H -1.063 1.923 0.900"], "saddle 5": ["O 0.887 0.474 1.746", "Si -0.612 0.283 1.209", "O -1.489 1.507 1.761", "O -1.211 -1.111 0.721", "C 1.540 -0.570 -1.623", "Si 0.076 0.540 -1.812", "F -1.285 -1.332 3.047", "H 1.558 -0.214 1.605", "H 1.930 -0.813 -2.626", "H -1.374 -1.519 1.706", "H 1.264 -1.508 -1.118", "H 2.335 -0.068 -1.052", "H 0.358 1.880 -2.366", "H -1.140 -0.069 -2.383", "H -0.399 0.956 -0.384", "H -2.440 1.566 1.569"]}, "run_times": ["search by a learned potential (OrbMol-v2) plus a model of solvation, 2 runs (14 to 16 atoms): 36 to 1,122 s each on 16 vCPUs (AMD EPYC).", "convergence of saddles, with the descents to their ends, by B3LYP-D4 in C-PCM water, in PySCF, 7 runs (16 atoms): 195 to 523 s each on 4 vCPUs (AMD EPYC).", "relaxation of the lowest candidates by B3LYP-D4 in C-PCM water, in PySCF, 8 runs (2 to 16 atoms): 12 to 429 s each on 4 vCPUs (AMD EPYC, Intel Xeon).", "vibrations by B3LYP-D4 in C-PCM water, in PySCF, 9 runs (16 atoms): 156 to 316 s each on 16 vCPUs (AMD EPYC, Intel Xeon).", "def2-TZVPD single points in PySCF, in four functionals in SMD water, and in ωB97M-V also in C-PCM and a vacuum, 15 runs (2 to 16 atoms): 11 to 392 s each on 4 vCPUs (AMD EPYC, Intel Xeon).", "vibrations by B3LYP-D4 in C-PCM water, in PySCF, 4 runs (2 to 14 atoms): 7 to 440 s each on 4 vCPUs (AMD EPYC, Intel Xeon).", "search by a learned potential (OrbMol-v2) plus a model of solvation, 3 runs (2 to 8 atoms): 11 to 142 s each on 4 vCPUs (AMD EPYC, Intel Xeon)."]}